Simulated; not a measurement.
{"formula": "LaRh6SiSb3", "space_group": "P-6m2", "property": "Mössbauer parameters", "of": {"nucleus": "121Sb"}, "method": {"name": "r²SCAN", "program": "dft", "known_error": "In our tests its isomer shifts missed 16 measured ones by 0.5 mm/s on average, and its quadrupole couplings missed 83 measured ones of various elements, three of them Sb's, by 10% in the median."}, "notes": ["The parameters are for atoms at rest. Velocities are for the γ ray of 37.13 keV. The coupling is eQVzz, for the ground level's tabulated quadrupole moment Q of −543 mb (Stone, IAEA, INDC(NDS)-0833, 2021).", "The isomer shift is against InSb, from the density at the nucleus by a straight line that is fitted to the measured shifts of 16 sites. In our tests that line put InSb itself at +0.47 mm/s, and not at zero. How well it ranks similar crystals hasn't been tested.", "Spin–orbit coupling is left out, which can move the gradients at and beside Sb. In our tests it moved some heavy elements' by next to nothing, and Bi's in Bi₂Se₃ by over half."], "structure": {"cell": {"a": 7.443, "c": 4}, "sites": [["La", "1a", 0, 0, 0], ["Rh", "3j", 0.5241, 0.4759, 0], ["Rh", "3k", 0.2095, 0.7905, 0.5], ["Si", "1c", "1/3", "2/3", 0], ["Sb", "3k", 0.807, 0.193, 0.5]], "relaxed_in": "r²SCAN", "starting_structure": "a calculated one from the Open Quantum Materials Database"}, "values": {"sites": {"Sb": {"isomer_shift_mm_per_s": 1.79, "quadrupole_coupling_mm_per_s": -4.84, "Vzz_1e21_V_per_m2": 11.1, "asymmetry": 0.42, "Vzz_axis": "at right angles to c"}}}, "ground_state": {"method": "r²SCAN", "program": "dft", "energy_above_hull_meV_per_atom": 7, "magnetic_order": "none"}, "notes_on_the_results": {"notes": ["By Löwdin's projections, Sb's valence shell holds 1.49 s and 3.32 p electrons, of which the p orbital along the axis of Vzz holds 1.03 electrons, and the two across it 1.14 each on average. These counts move charge from anions to cations, so they compare only between sites with like neighbours, and to about 0.03 electron. In our tests an imbalance of under 0.2 electron followed the gradient poorly. In a few test crystals an s electron was worth about −19 mm/s of shift, and a p electron +1."]}, "run_times": {"this_property": ["r²SCAN single point with electric field gradients (11 atoms, 1,296 k-points): 18 s on 16 vCPUs (AMD EPYC).", "r²SCAN single point with electric field gradients (11 atoms, 588 k-points): 34 s on 4 vCPUs (AMD EPYC).", "r²SCAN single point (11 atoms, 588 k-points): 51 s on 4 vCPUs (AMD EPYC).", "Together these used 10 vCPU-minutes."]}}